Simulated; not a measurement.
{"formula": "ZnSnF6", "space_group": "Fm-3m", "property": "elastic stiffness", "method": {"name": "r²SCAN, from the stresses under strains of about 1% with the atoms relaxed, at 0 K", "program": "dft", "known_error": "In our tests of r²SCAN on semiconductors and insulators without moments, the bulk modulus was typically 6% from the measured one (167 crystals), and the shear modulus 4%, mostly too high (57)."}, "notes": ["The constants are the independent ones, in Voigt's notation.", "The first three moduli are a polycrystal's, as Hill's means of Reuss's and Voigt's bounds, and they give the sound speeds and the Debye temperature. The hydrostatic bulk modulus is a single crystal's, in the limit of zero pressure. The minimum conductivity is Cahill's estimate of what vibrations alone would carry in the same solid fully disordered, at high temperature, and isn't the crystal's.", "An elastically stable crystal can still have unstable vibrations.", "The values leave out spin–orbit coupling.", "The remaining notes are on the crystal's structure and ground state.", "The gap of a halide in r²SCAN is typically 25 to 35% too narrow, by our tests."], "caution": "Some of these results are doubtful; see the notes after them.", "values": {"bulk_modulus_GPa": 91.7, "shear_modulus_GPa": 34.8, "young_modulus_GPa": 92.6, "poisson_ratio": 0.33, "elastically_stable": true, "elastic_constants_GPa": {"C11": 195, "C12": 40.2, "C44": 19.0}, "density_g_per_cm3": 3.94, "hydrostatic_bulk_modulus_GPa": 91.7, "bulk_modulus_bounds_GPa": [91.7, 91.7], "shear_modulus_bounds_GPa": [27.2, 42.3], "universal_anisotropy_index": 2.8, "bulk_over_shear_modulus": 2.64, "young_moduli_along_x_y_z_GPa": [181, 181, 181], "linear_compressibilities_along_x_y_z_per_TPa": [3.63, 3.63, 3.63], "longitudinal_sound_speed_km_per_s": 5.92, "transverse_sound_speed_km_per_s": 2.97, "mean_sound_speed_km_per_s": 3.33, "debye_temperature_K": 396, "minimum_lattice_thermal_conductivity_W_per_m_K": 1.1}, "structure": {"cell": {"a": 7.951}, "sites": [["Zn", "4a", 0, 0, 0], ["Sn", "4b", 0.5, 0.5, 0.5], ["F", "24e", 0.2526, 0, 0]], "relaxed_in": "r²SCAN", "starting_structure": "a calculated one from the Open Quantum Materials Database"}, "ground_state": {"method": "r²SCAN", "program": "dft", "energy_above_hull_meV_per_atom": 22, "magnetic_order": "none"}, "notes_on_the_results": {"notes": ["The crystal is so anisotropic that its polycrystal's shear modulus, and what follows from that, is only a rough guide.", "The remaining notes are on the crystal's structure and ground state.", "The crystal lies 22 meV per atom above another structure of this formula, one from the Materials Project in space group R-3."]}, "run_times": {"this_property": ["r²SCAN relaxation in a fixed cell for the elastic constants, 2 runs (8 atoms, 5×5×5 k-mesh, 4 steps): 15 to 39 s each on 4 vCPUs."]}}